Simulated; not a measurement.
{"material": "amorphous Ta₀.₆Nb₀.₄O₁.₅₂N₀.₆₅ on GaN", "family": "amorphous insulators on GaN and silicon carbide", "design": {"channel": "GaN", "host": "Ta", "guest": "Nb", "share": 0.4, "nitrogen": 0.3}, "what": "one periodic stack of amorphous Ta₀.₆Nb₀.₄O₁.₅₂N₀.₆₅ and GaN(0001), with two interfaces", "formula": "Ga120Nb14Ta21H18N145O59", "method": "Quenched from the melt with the learned potential PET-MAD, and partly relaxed in r²SCAN with the channel's inner planes held. The barriers use this stack's line-up, HSE06 edges for the channel, and dielectric-dependent PBE0 edges for the vibrating glass. The channel is two mirrored halves, whose backs are capped with hydrogen and face each other across a gap.", "check_against_measurements": {"summary": "Barriers for holes were compared with 18 photoemission values from three groups, mostly of simple oxides on GaN. A change of insulator within one group's values was 0.63 eV off, against 1.03 eV for predicting no change, but among the metal oxides alone it was hardly better than predicting no change. Barriers for electrons failed the same check (1.6 eV off, no better than no change), and oxynitrides, the interface's own dipole and the other properties are unchecked.", "properties": {"barrier for holes": {"bar": "missed, with an error in a change of 0.63 eV, where 0.5 was allowed and predicting no change gives 1.03", "least_change_taken_as_resolved": "0.65 eV"}}, "failed": {"barrier for electrons": "an error in a change of 1.63 eV, against a bar of 0.50 and 1.60 for predicting no change"}}, "known_limit": "Against 12 measured cases on GaN and SiC, ten of this method's conduction edges were within about 0.8 eV, as often high as low. MgO's was about 3 eV too low, and that of an oxide of Al and Ti 1.5 eV too high. So a change in the barrier for electrons between insulators was no better than predicting none.", "caveats": ["By our own rule, a cell is partly crystallised if its cations' strongest Bragg peak is over half a perfect crystal's. Glassy ones have 0.15 to 0.4 of it, and some lie between.", "The hybrid's gaps of these glasses can miss those of real films by about 2 eV either way. Silica's is 9.9 eV against a measured 8.9 (Afanas'ev and Stesmans, 2000), and MgO's barriers on GaN are 2.3 eV for holes and 0.1 for electrons, against a measured 1.2 and 2.8 (Supardan and colleagues, 2019)."], "against_photoemission": "This very pair wasn't compared. In the check's Ta₂O₅ on GaN, the insulator's conduction edge over the channel's valence edge is 0.78 eV above one group's measured value, and the barrier for holes is 0.44 eV above one group's measured value. Nitrogen moves the valence edge, and this design may miss by another amount.", "quench_ps": 13.8, "partly_crystallised": false, "strongest_bragg_peak_of_the_cations": 0.219, "barriers_ev": {"electrons": 0.429, "holes": -0.085}, "r2scan_gap_at_one_k_point_ev": 1.813, "largest_force_left_ev_angstrom": 0.21, "structure_from_learned_potential": {"lattice_angstrom": [[9.567, 5.524, 0.0], [-9.567, 5.524, 0.0], [0.0, 0.0, 47.48]], "sites_fractional": [["Ga", 0.0012, 0.5038, 0.5936], ["Ga", 0.1647, 0.843, 0.591], ["Ga", 0.997, 0.0033, 0.5905], ["Ga", 0.1627, 0.3326, 0.5938], ["Ga", 0.3305, 0.6711, 0.586], ["Ga", 0.3348, 0.1713, 0.5906], ["Ga", 0.4975, 0.5047, 0.5895], ["Ga", 0.6654, 0.8414, 0.5908], ["Ga", 0.4993, 0.0083, 0.5892], ["Ga", 0.6679, 0.34, 0.5894], ["Ga", 0.833, 0.6752, 0.5922], ["Ga", 0.8367, 0.1738, 0.5889], ["N", 0.1654, 0.6747, 0.5783], ["N", 0.3328, 0.0042, 0.5766], ["N", 0.1669, 0.1702, 0.578], ["N", 0.3285, 0.502, 0.5782], ["N", 0.4973, 0.8378, 0.5773], ["N", 0.4995, 0.3386, 0.5768], ["N", 0.6646, 0.673, 0.5773], ["N", 0.8313, 0.0044, 0.5761], ["N", 0.6678, 0.1739, 0.5766], ["N", 0.8379, 0.5089, 0.5784], ["N", 0.9967, 0.8365, 0.5771], ["N", 0.0034, 0.3404, 0.5773], ["Ga", 0.1647, 0.6674, 0.5362], ["Ga", 0.333, 0.0005, 0.5359], ["Ga", 0.1666, 0.1673, 0.5367], ["Ga", 0.332, 0.4985, 0.536], ["Ga", 0.501, 0.8346, 0.5355], ["Ga", 0.4997, 0.3333, 0.5359], ["Ga", 0.6673, 0.6678, 0.5363], ["Ga", 0.8334, 0.0005, 0.5357], ["Ga", 0.6673, 0.168, 0.5357], ["Ga", 0.8349, 0.5018, 0.5369], ["Ga", 0.9991, 0.8335, 0.5363], ["Ga", 0.0012, 0.3347, 0.5366], ["N", 0.0, 0.5, 0.5228], ["N", 0.1667, 0.8333, 0.5228], ["N", 0.0, 0.0, 0.5228], ["N", 0.1667, 0.3333, 0.5228], ["N", 0.3333, 0.6667, 0.5228], ["N", 0.3333, 0.1667, 0.5228], ["N", 0.5, 0.5, 0.5228], ["N", 0.6667, 0.8333, 0.5228], ["N", 0.5, 0.0, 0.5228], ["N", 0.6667, 0.3333, 0.5228], ["N", 0.8333, 0.6667, 0.5228], ["N", 0.8333, 0.1667, 0.5228], ["Ga", 0.0, 0.5, 0.4815], ["Ga", 0.1667, 0.8333, 0.4815], ["Ga", 0.0, 0.0, 0.4815], ["Ga", 0.1667, 0.3333, 0.4815], ["Ga", 0.3333, 0.6667, 0.4815], ["Ga", 0.3333, 0.1667, 0.4815], ["Ga", 0.5, 0.5, 0.4815], ["Ga", 0.6667, 0.8333, 0.4815], ["Ga", 0.5, 0.0, 0.4815], ["Ga", 0.6667, 0.3333, 0.4815], ["Ga", 0.8333, 0.6667, 0.4815], ["Ga", 0.8333, 0.1667, 0.4815], ["N", 0.1667, 0.6667, 0.4681], ["N", 0.3333, 1.0, 0.4681], ["N", 0.1667, 0.1667, 0.4681], ["N", 0.3333, 0.5, 0.4681], ["N", 0.5, 0.8333, 0.4681], ["N", 0.5, 0.3333, 0.4681], ["N", 0.6667, 0.6667, 0.4681], ["N", 0.8333, 1.0, 0.4681], ["N", 0.6667, 0.1667, 0.4681], ["N", 0.8333, 0.5, 0.4681], ["N", 0.0, 0.8333, 0.4681], ["N", 1.0, 0.3333, 0.4681], ["Ga", 0.1667, 0.6667, 0.4268], ["Ga", 0.3333, 1.0, 0.4268], ["Ga", 0.1667, 0.1667, 0.4268], ["Ga", 0.3333, 0.5, 0.4268], ["Ga", 0.5, 0.8333, 0.4268], ["Ga", 0.5, 0.3333, 0.4268], ["Ga", 0.6667, 0.6667, 0.4268], ["Ga", 0.8333, 1.0, 0.4268], ["Ga", 0.6667, 0.1667, 0.4268], ["Ga", 0.8333, 0.5, 0.4268], ["Ga", 0.0, 0.8333, 0.4268], ["Ga", 1.0, 0.3333, 0.4268], ["N", 0.0, 0.5, 0.4134], ["N", 0.1667, 0.8333, 0.4134], ["N", 0.0, 0.0, 0.4134], ["N", 0.1667, 0.3333, 0.4134], ["N", 0.3333, 0.6667, 0.4134], ["N", 0.3333, 0.1667, 0.4134], ["N", 0.5, 0.5, 0.4134], ["N", 0.6667, 0.8333, 0.4134], ["N", 0.5, 0.0, 0.4134], ["N", 0.6667, 0.3333, 0.4134], ["N", 0.8333, 0.6667, 0.4134], ["N", 0.8333, 0.1667, 0.4134], ["Ga", 0.0, 0.5, 0.3721], ["Ga", 0.1667, 0.8333, 0.3721], ["Ga", 0.0, 0.0, 0.3721], ["Ga", 0.1667, 0.3333, 0.3721], ["Ga", 0.3333, 0.6667, 0.3721], ["Ga", 0.3333, 0.1667, 0.3721], ["Ga", 0.5, 0.5, 0.3721], ["Ga", 0.6667, 0.8333, 0.3721], ["Ga", 0.5, 0.0, 0.3721], ["Ga", 0.6667, 0.3333, 0.3721], ["Ga", 0.8333, 0.6667, 0.3721], ["Ga", 0.8333, 0.1667, 0.3721], ["N", 0.1667, 0.6667, 0.3587], ["N", 0.3333, 1.0, 0.3587], ["N", 0.1667, 0.1667, 0.3587], ["N", 0.3333, 0.5, 0.3587], ["N", 0.5, 0.8333, 0.3587], ["N", 0.5, 0.3333, 0.3587], ["N", 0.6667, 0.6667, 0.3587], ["N", 0.8333, 1.0, 0.3587], ["N", 0.6667, 0.1667, 0.3587], ["N", 0.8333, 0.5, 0.3587], ["N", 0.0, 0.8333, 0.3587], ["N", 1.0, 0.3333, 0.3587], ["H", 0.3333, 1.0, 0.3372], ["H", 0.1667, 0.1667, 0.3372], ["H", 0.3333, 0.5, 0.3372], ["H", 0.5, 0.8333, 0.3372], ["H", 0.6667, 0.6667, 0.3372], ["H", 0.6667, 0.1667, 0.3372], ["H", 0.8333, 0.5, 0.3372], ["H", 0.0, 0.8333, 0.3372], ["H", 1.0, 0.3333, 0.3372], ["Ga", 0.0063, 0.4993, 0.0006], ["Ga", 0.172, 0.8418, 0.9986], ["Ga", 0.0027, 1.0, 0.0015], ["Ga", 0.1721, 0.3322, 0.0008], ["Ga", 0.3349, 0.6638, 0.9999], ["Ga", 0.3439, 0.1708, 0.0009], ["Ga", 0.5029, 0.4995, 0.0006], ["Ga", 0.6673, 0.834, 0.0015], ["Ga", 0.5059, 0.9998, 0.9996], ["Ga", 0.6752, 0.3351, 0.9998], ["Ga", 0.8373, 0.6668, 0.0018], ["Ga", 0.8382, 0.1664, 0.9998], ["N", 0.1703, 0.6723, 0.012], ["N", 0.3406, 0.0019, 0.0131], ["N", 0.1738, 0.165, 0.0138], ["N", 0.3373, 0.4995, 0.0141], ["N", 0.4996, 0.8307, 0.0134], ["N", 0.5085, 0.3359, 0.014], ["N", 0.6683, 0.6671, 0.0137], ["N", 0.8342, 0.9999, 0.0145], ["N", 0.6706, 0.1669, 0.0134], ["N", 0.8401, 0.5016, 0.0137], ["N", 0.005, 0.834, 0.014], ["N", 0.0043, 0.3319, 0.0143], ["Ga", 0.1671, 0.6679, 0.0541], ["Ga", 0.3343, 0.0, 0.0545], ["Ga", 0.1678, 0.1666, 0.0548], ["Ga", 0.3338, 0.4999, 0.0549], ["Ga", 0.4997, 0.8329, 0.0547], ["Ga", 0.5013, 0.3337, 0.0549], ["Ga", 0.6665, 0.6666, 0.0549], ["Ga", 0.8334, 0.0005, 0.0551], ["Ga", 0.6672, 0.1667, 0.0544], ["Ga", 0.8341, 0.4999, 0.0548], ["Ga", 0.0013, 0.8337, 0.0549], ["Ga", 0.0002, 0.3327, 0.0549], ["N", 0.0, 0.5, 0.0682], ["N", 0.1667, 0.8333, 0.0682], ["N", 0.0, 0.0, 0.0682], ["N", 0.1667, 0.3333, 0.0682], ["N", 0.3333, 0.6667, 0.0682], ["N", 0.3333, 0.1667, 0.0682], ["N", 0.5, 0.5, 0.0682], ["N", 0.6667, 0.8333, 0.0682], ["N", 0.5, 0.0, 0.0682], ["N", 0.6667, 0.3333, 0.0682], ["N", 0.8333, 0.6667, 0.0682], ["N", 0.8333, 0.1667, 0.0682], ["Ga", 0.0, 0.5, 0.1094], ["Ga", 0.1667, 0.8333, 0.1094], ["Ga", 0.0, 0.0, 0.1094], ["Ga", 0.1667, 0.3333, 0.1094], ["Ga", 0.3333, 0.6667, 0.1094], ["Ga", 0.3333, 0.1667, 0.1094], ["Ga", 0.5, 0.5, 0.1094], ["Ga", 0.6667, 0.8333, 0.1094], ["Ga", 0.5, 0.0, 0.1094], ["Ga", 0.6667, 0.3333, 0.1094], ["Ga", 0.8333, 0.6667, 0.1094], ["Ga", 0.8333, 0.1667, 0.1094], ["N", 0.1667, 0.6667, 0.1229], ["N", 0.3333, 1.0, 0.1229], ["N", 0.1667, 0.1667, 0.1229], ["N", 0.3333, 0.5, 0.1229], ["N", 0.5, 0.8333, 0.1229], ["N", 0.5, 0.3333, 0.1229], ["N", 0.6667, 0.6667, 0.1229], ["N", 0.8333, 1.0, 0.1229], ["N", 0.6667, 0.1667, 0.1229], ["N", 0.8333, 0.5, 0.1229], ["N", 0.0, 0.8333, 0.1229], ["N", 1.0, 0.3333, 0.1229], ["Ga", 0.1667, 0.6667, 0.1641], ["Ga", 0.3333, 1.0, 0.1641], ["Ga", 0.1667, 0.1667, 0.1641], ["Ga", 0.3333, 0.5, 0.1641], ["Ga", 0.5, 0.8333, 0.1641], ["Ga", 0.5, 0.3333, 0.1641], ["Ga", 0.6667, 0.6667, 0.1641], ["Ga", 0.8333, 1.0, 0.1641], ["Ga", 0.6667, 0.1667, 0.1641], ["Ga", 0.8333, 0.5, 0.1641], ["Ga", 0.0, 0.8333, 0.1641], ["Ga", 1.0, 0.3333, 0.1641], ["N", 0.0, 0.5, 0.1776], ["N", 0.1667, 0.8333, 0.1776], ["N", 0.0, 0.0, 0.1776], ["N", 0.1667, 0.3333, 0.1776], ["N", 0.3333, 0.6667, 0.1776], ["N", 0.3333, 0.1667, 0.1776], ["N", 0.5, 0.5, 0.1776], ["N", 0.6667, 0.8333, 0.1776], ["N", 0.5, 0.0, 0.1776], ["N", 0.6667, 0.3333, 0.1776], ["N", 0.8333, 0.6667, 0.1776], ["N", 0.8333, 0.1667, 0.1776], ["Ga", 0.0, 0.5, 0.2188], ["Ga", 0.1667, 0.8333, 0.2188], ["Ga", 0.0, 0.0, 0.2188], ["Ga", 0.1667, 0.3333, 0.2188], ["Ga", 0.3333, 0.6667, 0.2188], ["Ga", 0.3333, 0.1667, 0.2188], ["Ga", 0.5, 0.5, 0.2188], ["Ga", 0.6667, 0.8333, 0.2188], ["Ga", 0.5, 0.0, 0.2188], ["Ga", 0.6667, 0.3333, 0.2188], ["Ga", 0.8333, 0.6667, 0.2188], ["Ga", 0.8333, 0.1667, 0.2188], ["N", 0.1667, 0.6667, 0.2323], ["N", 0.3333, 1.0, 0.2323], ["N", 0.1667, 0.1667, 0.2323], ["N", 0.3333, 0.5, 0.2323], ["N", 0.5, 0.8333, 0.2323], ["N", 0.5, 0.3333, 0.2323], ["N", 0.6667, 0.6667, 0.2323], ["N", 0.8333, 1.0, 0.2323], ["N", 0.6667, 0.1667, 0.2323], ["N", 0.8333, 0.5, 0.2323], ["N", 0.0, 0.8333, 0.2323], ["N", 1.0, 0.3333, 0.2323], ["H", 0.3333, 1.0, 0.2538], ["H", 0.1667, 0.1667, 0.2538], ["H", 0.3333, 0.5, 0.2538], ["H", 0.5, 0.8333, 0.2538], ["H", 0.6667, 0.6667, 0.2538], ["H", 0.6667, 0.1667, 0.2538], ["H", 0.8333, 0.5, 0.2538], ["H", 0.0, 0.8333, 0.2538], ["H", 1.0, 0.3333, 0.2538], ["O", 0.8346, 0.6917, 0.9634], ["Nb", 0.1981, 0.5009, 0.9349], ["O", 0.5268, 0.3013, 0.8248], ["N", 0.7519, 0.3198, 0.7805], ["N", 0.8362, 0.0433, 0.6757], ["O", 0.9336, 0.8349, 0.7773], ["O", 0.4757, 0.0771, 0.7701], ["O", 0.5259, 0.9876, 0.9611], ["N", 0.9961, 0.6276, 0.7608], ["O", 0.4536, 0.2576, 0.9072], ["O", 0.6728, 0.3784, 0.6279], ["N", 0.1405, 0.613, 0.9152], ["Ta", 0.7744, 0.9148, 0.8781], ["Ta", 0.5609, 0.3744, 0.9394], ["O", 0.5077, 0.4768, 0.9618], ["N", 0.1155, 0.643, 0.8189], ["O", 0.7226, 0.7298, 0.86], ["O", 0.0089, 0.4682, 0.9621], ["Nb", 0.6749, 0.0559, 0.6488], ["Nb", 0.1143, 0.0494, 0.8473], ["O", 0.2645, 0.7652, 0.8703], ["Ta", 0.8161, 0.4731, 0.7531], ["N", 0.27, 0.279, 0.8564], ["Ta", 0.5955, 0.2788, 0.6939], ["O", 0.3152, 0.6265, 0.9619], ["O", 0.4193, 0.1538, 0.6842], ["Ta", 0.4503, 0.2638, 0.8624], ["Ta", 0.3637, 0.882, 0.7624], ["Nb", 0.6525, 0.5143, 0.6455], ["O", 0.1771, 0.577, 0.6942], ["O", 0.0477, 0.3135, 0.6828], ["O", 0.8029, 0.7739, 0.9064], ["Nb", 0.7526, 0.733, 0.7692], ["O", 0.7315, 0.8425, 0.7425], ["O", 0.7233, 0.7843, 0.6868], ["O", 0.1171, 0.3879, 0.81], ["O", 0.5178, 0.4781, 0.8699], ["O", 0.6834, 0.515, 0.9148], ["O", 0.5579, 0.9455, 0.6816], ["Ta", 0.6755, 0.9084, 0.7094], ["N", 0.7021, 0.3524, 0.9594], ["N", 0.9706, 0.0063, 0.6297], ["N", 0.9763, 0.995, 0.9623], ["N", 0.8469, 0.3249, 0.8362], ["Nb", 0.7999, 0.8579, 0.6505], ["O", 0.7068, 0.5634, 0.749], ["O", 0.3569, 0.1664, 0.6291], ["O", 0.0674, 0.8924, 0.8261], ["N", 0.8029, 0.6892, 0.6327], ["N", 0.9114, 0.4278, 0.7225], ["Nb", 0.2385, 0.5909, 0.8028], ["Nb", 0.7526, 0.6009, 0.8791], ["N", 0.8337, 0.1633, 0.9593], ["Ta", 0.1198, 0.5939, 0.7348], ["O", 0.3369, 0.663, 0.6529], ["N", 0.8205, 0.5802, 0.8066], ["Nb", 0.2874, 0.0484, 0.9337], ["Ta", 0.0303, 0.7345, 0.7991], ["O", 0.4985, 0.5043, 0.6289], ["O", 0.1178, 0.4443, 0.8655], ["O", 0.4884, 0.7374, 0.7085], ["O", 0.5219, 0.0299, 0.6278], ["Ta", 0.0014, 0.29, 0.8396], ["O", 0.8601, 0.1584, 0.8719], ["Ta", 0.3415, 0.4677, 0.8661], ["O", 0.1958, 0.9102, 0.9605], ["Ta", 0.6625, 0.0129, 0.9345], ["N", 0.1572, 0.3222, 0.6339], ["Nb", 0.594, 0.8797, 0.8103], ["Nb", 0.1599, 0.4869, 0.6542], ["O", 0.4914, 0.9158, 0.839], ["Ta", 0.0367, 0.1532, 0.6567], ["Ta", 0.4469, 0.931, 0.8763], ["O", 0.3619, 0.5821, 0.8348], ["O", 0.8338, 0.0039, 0.9185], ["O", 0.3174, 0.4967, 0.9056], ["N", 0.6646, 0.8759, 0.6305], ["O", 0.67, 0.8388, 0.9608], ["O", 0.8344, 0.181, 0.6277], ["O", 0.5536, 0.1405, 0.8681], ["N", 0.2699, 0.7869, 0.7271], ["N", 0.587, 0.9002, 0.8947], ["Ta", 0.0909, 0.6046, 0.8784], ["O", 0.1653, 0.1054, 0.9198], ["O", 0.3976, 0.19, 0.9612], ["Ta", 0.826, 0.8336, 0.9448], ["O", 0.6331, 0.4608, 0.6845], ["O", 0.6974, 0.0421, 0.7897], ["O", 0.2978, 0.0708, 0.8596], ["O", 0.2052, 0.868, 0.7802], ["N", 0.1678, 0.3133, 0.9614], ["O", 0.8842, 0.4175, 0.8985], ["Ta", 0.874, 0.261, 0.7014], ["Ta", 0.3535, 0.7644, 0.6889], ["N", 0.414, 0.7831, 0.7901], ["N", 0.7211, 0.2313, 0.6763], ["O", 0.9449, 0.6571, 0.8747], ["O", 0.7305, 0.9387, 0.8415], ["O", 0.1617, 0.8912, 0.6281], ["N", 0.2031, 0.5478, 0.7632], ["O", 0.6284, 0.2711, 0.7321], ["O", 0.6443, 0.7419, 0.799], ["O", 0.2977, 0.889, 0.6731], ["O", 0.9809, 0.9846, 0.8749], ["Nb", 0.0444, 0.1694, 0.9386], ["O", 0.55, 0.9487, 0.7389], ["Ta", 0.6644, 0.1339, 0.7579], ["Ta", 0.7292, 0.3913, 0.8167], ["Ta", 0.7574, 0.2585, 0.8766], ["N", 0.7939, 0.1202, 0.7295], ["O", 0.0208, 0.1324, 0.8284], ["O", 0.6953, 0.4065, 0.8638], ["O", 0.1482, 0.087, 0.6744], ["Nb", 0.2636, 0.0246, 0.6555], ["N", 0.0469, 0.5158, 0.632], ["Nb", 0.8513, 0.3293, 0.9393], ["N", 0.6927, 0.1755, 0.9153], ["O", 0.3622, 0.9709, 0.9096], ["O", 0.0226, 0.3142, 0.9196]]}, "structure_after_r2scan": {"lattice_angstrom": [[9.567, 5.524, 0.0], [-9.567, 5.524, 0.0], [0.0, 0.0, 47.48]], "sites_fractional": [["Ga", 0.9973, 0.4998, 0.5935], ["Ga", 0.1634, 0.8403, 0.5911], ["Ga", 0.9947, 1.0, 0.5904], ["Ga", 0.1593, 0.3286, 0.5938], ["Ga", 0.3296, 0.669, 0.5873], ["Ga", 0.3334, 0.1688, 0.5906], ["Ga", 0.4966, 0.5023, 0.5906], ["Ga", 0.6641, 0.8385, 0.5906], ["Ga", 0.4972, 0.0053, 0.5894], ["Ga", 0.6659, 0.338, 0.5896], ["Ga", 0.8312, 0.6719, 0.5923], ["Ga", 0.8332, 0.1699, 0.5895], ["N", 0.1639, 0.6714, 0.5785], ["N", 0.3314, 0.0021, 0.5765], ["N", 0.1651, 0.1673, 0.5779], ["N", 0.3274, 0.4998, 0.5787], ["N", 0.4956, 0.8355, 0.5772], ["N", 0.4979, 0.3368, 0.5769], ["N", 0.6628, 0.6701, 0.5774], ["N", 0.8296, 0.0022, 0.576], ["N", 0.6654, 0.1715, 0.5768], ["N", 0.8352, 0.5062, 0.5781], ["N", 0.9955, 0.8338, 0.5771], ["N", 0.9999, 0.3364, 0.5773], ["Ga", 0.1649, 0.6672, 0.5366], ["Ga", 0.3328, 0.0003, 0.536], ["Ga", 0.1663, 0.1669, 0.5368], ["Ga", 0.3321, 0.4985, 0.5365], ["Ga", 0.5005, 0.8342, 0.5358], ["Ga", 0.4996, 0.3334, 0.5361], ["Ga", 0.6669, 0.6673, 0.5366], ["Ga", 0.8332, 0.0004, 0.5358], ["Ga", 0.6671, 0.1678, 0.536], ["Ga", 0.8345, 0.5016, 0.5369], ["Ga", 0.9988, 0.8331, 0.5364], ["Ga", 0.0005, 0.334, 0.5367], ["N", 0.0, 0.5, 0.5228], ["N", 0.1667, 0.8333, 0.5228], ["N", 0.0, 0.0, 0.5228], ["N", 0.1667, 0.3333, 0.5228], ["N", 0.3333, 0.6667, 0.5228], ["N", 0.3333, 0.1667, 0.5228], ["N", 0.5, 0.5, 0.5228], ["N", 0.6667, 0.8333, 0.5228], ["N", 0.5, 0.0, 0.5228], ["N", 0.6667, 0.3333, 0.5228], ["N", 0.8333, 0.6667, 0.5228], ["N", 0.8333, 0.1667, 0.5228], ["Ga", 0.0, 0.5, 0.4815], ["Ga", 0.1667, 0.8333, 0.4815], ["Ga", 0.0, 0.0, 0.4815], ["Ga", 0.1667, 0.3333, 0.4815], ["Ga", 0.3333, 0.6667, 0.4815], ["Ga", 0.3333, 0.1667, 0.4815], ["Ga", 0.5, 0.5, 0.4815], ["Ga", 0.6667, 0.8333, 0.4815], ["Ga", 0.5, 0.0, 0.4815], ["Ga", 0.6667, 0.3333, 0.4815], ["Ga", 0.8333, 0.6667, 0.4815], ["Ga", 0.8333, 0.1667, 0.4815], ["N", 0.1667, 0.6667, 0.4681], ["N", 0.3333, 1.0, 0.4681], ["N", 0.1667, 0.1667, 0.4681], ["N", 0.3333, 0.5, 0.4681], ["N", 0.5, 0.8333, 0.4681], ["N", 0.5, 0.3333, 0.4681], ["N", 0.6667, 0.6667, 0.4681], ["N", 0.8333, 1.0, 0.4681], ["N", 0.6667, 0.1667, 0.4681], ["N", 0.8333, 0.5, 0.4681], ["N", 0.0, 0.8333, 0.4681], ["N", 1.0, 0.3333, 0.4681], ["Ga", 0.1667, 0.6667, 0.4268], ["Ga", 0.3333, 1.0, 0.4268], ["Ga", 0.1667, 0.1667, 0.4268], ["Ga", 0.3333, 0.5, 0.4268], ["Ga", 0.5, 0.8333, 0.4268], ["Ga", 0.5, 0.3333, 0.4268], ["Ga", 0.6667, 0.6667, 0.4268], ["Ga", 0.8333, 1.0, 0.4268], ["Ga", 0.6667, 0.1667, 0.4268], ["Ga", 0.8333, 0.5, 0.4268], ["Ga", 0.0, 0.8333, 0.4268], ["Ga", 1.0, 0.3333, 0.4268], ["N", 0.0, 0.5, 0.4134], ["N", 0.1667, 0.8333, 0.4134], ["N", 0.0, 0.0, 0.4134], ["N", 0.1667, 0.3333, 0.4134], ["N", 0.3333, 0.6667, 0.4134], ["N", 0.3333, 0.1667, 0.4134], ["N", 0.5, 0.5, 0.4134], ["N", 0.6667, 0.8333, 0.4134], ["N", 0.5, 0.0, 0.4134], ["N", 0.6667, 0.3333, 0.4134], ["N", 0.8333, 0.6667, 0.4134], ["N", 0.8333, 0.1667, 0.4134], ["Ga", 0.0, 0.5, 0.3721], ["Ga", 0.1667, 0.8333, 0.3721], ["Ga", 0.0, 0.0, 0.3721], ["Ga", 0.1667, 0.3333, 0.3721], ["Ga", 0.3333, 0.6667, 0.3721], ["Ga", 0.3333, 0.1667, 0.3721], ["Ga", 0.5, 0.5, 0.3721], ["Ga", 0.6667, 0.8333, 0.3721], ["Ga", 0.5, 0.0, 0.3721], ["Ga", 0.6667, 0.3333, 0.3721], ["Ga", 0.8333, 0.6667, 0.3721], ["Ga", 0.8333, 0.1667, 0.3721], ["N", 0.1667, 0.6667, 0.3587], ["N", 0.3333, 1.0, 0.3587], ["N", 0.1667, 0.1667, 0.3587], ["N", 0.3333, 0.5, 0.3587], ["N", 0.5, 0.8333, 0.3587], ["N", 0.5, 0.3333, 0.3587], ["N", 0.6667, 0.6667, 0.3587], ["N", 0.8333, 1.0, 0.3587], ["N", 0.6667, 0.1667, 0.3587], ["N", 0.8333, 0.5, 0.3587], ["N", 0.0, 0.8333, 0.3587], ["N", 1.0, 0.3333, 0.3587], ["H", 0.3333, 1.0, 0.3372], ["H", 0.1667, 0.1667, 0.3372], ["H", 0.3333, 0.5, 0.3372], ["H", 0.5, 0.8333, 0.3372], ["H", 0.6667, 0.6667, 0.3372], ["H", 0.6667, 0.1667, 0.3372], ["H", 0.8333, 0.5, 0.3372], ["H", 0.0, 0.8333, 0.3372], ["H", 1.0, 0.3333, 0.3372], ["Ga", 0.0033, 0.4953, 0.9998], ["Ga", 0.1703, 0.8387, 0.9984], ["Ga", 0.0002, 0.996, 0.0011], ["Ga", 0.1698, 0.3282, 0.0003], ["Ga", 0.3319, 0.6598, 0.999], ["Ga", 0.3415, 0.1664, 0.0009], ["Ga", 0.5016, 0.4961, 0.0004], ["Ga", 0.6654, 0.8302, 0.0016], ["Ga", 0.5039, 0.9963, 0.9997], ["Ga", 0.6734, 0.3319, 0.9999], ["Ga", 0.8359, 0.6638, 0.0021], ["Ga", 0.8355, 0.1627, 0.9993], ["N", 0.1678, 0.6685, 0.0117], ["N", 0.339, 0.9986, 0.0133], ["N", 0.1716, 0.1613, 0.0137], ["N", 0.3354, 0.4962, 0.0136], ["N", 0.4971, 0.8265, 0.0133], ["N", 0.5064, 0.3323, 0.0141], ["N", 0.6667, 0.6637, 0.0139], ["N", 0.8323, 0.9967, 0.0144], ["N", 0.669, 0.1635, 0.0134], ["N", 0.8385, 0.4985, 0.0137], ["N", 0.0037, 0.8312, 0.0141], ["N", 0.0025, 0.3289, 0.0139], ["Ga", 0.1667, 0.6673, 0.0538], ["Ga", 0.3341, 0.9997, 0.0545], ["Ga", 0.1674, 0.1662, 0.0547], ["Ga", 0.3336, 0.4995, 0.0546], ["Ga", 0.4992, 0.8323, 0.0545], ["Ga", 0.5011, 0.3333, 0.0548], ["Ga", 0.6662, 0.6662, 0.0549], ["Ga", 0.8331, 0.0003, 0.055], ["Ga", 0.6671, 0.1663, 0.0544], ["Ga", 0.834, 0.4994, 0.0547], ["Ga", 0.0011, 0.8334, 0.0549], ["Ga", 0.9999, 0.3323, 0.0546], ["N", 0.0, 0.5, 0.0682], ["N", 0.1667, 0.8333, 0.0682], ["N", 0.0, 0.0, 0.0682], ["N", 0.1667, 0.3333, 0.0682], ["N", 0.3333, 0.6667, 0.0682], ["N", 0.3333, 0.1667, 0.0682], ["N", 0.5, 0.5, 0.0682], ["N", 0.6667, 0.8333, 0.0682], ["N", 0.5, 0.0, 0.0682], ["N", 0.6667, 0.3333, 0.0682], ["N", 0.8333, 0.6667, 0.0682], ["N", 0.8333, 0.1667, 0.0682], ["Ga", 0.0, 0.5, 0.1094], ["Ga", 0.1667, 0.8333, 0.1094], ["Ga", 0.0, 0.0, 0.1094], ["Ga", 0.1667, 0.3333, 0.1094], ["Ga", 0.3333, 0.6667, 0.1094], ["Ga", 0.3333, 0.1667, 0.1094], ["Ga", 0.5, 0.5, 0.1094], ["Ga", 0.6667, 0.8333, 0.1094], ["Ga", 0.5, 0.0, 0.1094], ["Ga", 0.6667, 0.3333, 0.1094], ["Ga", 0.8333, 0.6667, 0.1094], ["Ga", 0.8333, 0.1667, 0.1094], ["N", 0.1667, 0.6667, 0.1229], ["N", 0.3333, 1.0, 0.1229], ["N", 0.1667, 0.1667, 0.1229], ["N", 0.3333, 0.5, 0.1229], ["N", 0.5, 0.8333, 0.1229], ["N", 0.5, 0.3333, 0.1229], ["N", 0.6667, 0.6667, 0.1229], ["N", 0.8333, 1.0, 0.1229], ["N", 0.6667, 0.1667, 0.1229], ["N", 0.8333, 0.5, 0.1229], ["N", 0.0, 0.8333, 0.1229], ["N", 1.0, 0.3333, 0.1229], ["Ga", 0.1667, 0.6667, 0.1641], ["Ga", 0.3333, 1.0, 0.1641], ["Ga", 0.1667, 0.1667, 0.1641], ["Ga", 0.3333, 0.5, 0.1641], ["Ga", 0.5, 0.8333, 0.1641], ["Ga", 0.5, 0.3333, 0.1641], ["Ga", 0.6667, 0.6667, 0.1641], ["Ga", 0.8333, 1.0, 0.1641], ["Ga", 0.6667, 0.1667, 0.1641], ["Ga", 0.8333, 0.5, 0.1641], ["Ga", 0.0, 0.8333, 0.1641], ["Ga", 1.0, 0.3333, 0.1641], ["N", 0.0, 0.5, 0.1776], ["N", 0.1667, 0.8333, 0.1776], ["N", 0.0, 0.0, 0.1776], ["N", 0.1667, 0.3333, 0.1776], ["N", 0.3333, 0.6667, 0.1776], ["N", 0.3333, 0.1667, 0.1776], ["N", 0.5, 0.5, 0.1776], ["N", 0.6667, 0.8333, 0.1776], ["N", 0.5, 0.0, 0.1776], ["N", 0.6667, 0.3333, 0.1776], ["N", 0.8333, 0.6667, 0.1776], ["N", 0.8333, 0.1667, 0.1776], ["Ga", 0.0, 0.5, 0.2188], ["Ga", 0.1667, 0.8333, 0.2188], ["Ga", 0.0, 0.0, 0.2188], ["Ga", 0.1667, 0.3333, 0.2188], ["Ga", 0.3333, 0.6667, 0.2188], ["Ga", 0.3333, 0.1667, 0.2188], ["Ga", 0.5, 0.5, 0.2188], ["Ga", 0.6667, 0.8333, 0.2188], ["Ga", 0.5, 0.0, 0.2188], ["Ga", 0.6667, 0.3333, 0.2188], ["Ga", 0.8333, 0.6667, 0.2188], ["Ga", 0.8333, 0.1667, 0.2188], ["N", 0.1667, 0.6667, 0.2323], ["N", 0.3333, 1.0, 0.2323], ["N", 0.1667, 0.1667, 0.2323], ["N", 0.3333, 0.5, 0.2323], ["N", 0.5, 0.8333, 0.2323], ["N", 0.5, 0.3333, 0.2323], ["N", 0.6667, 0.6667, 0.2323], ["N", 0.8333, 1.0, 0.2323], ["N", 0.6667, 0.1667, 0.2323], ["N", 0.8333, 0.5, 0.2323], ["N", 0.0, 0.8333, 0.2323], ["N", 1.0, 0.3333, 0.2323], ["H", 0.3333, 1.0, 0.2538], ["H", 0.1667, 0.1667, 0.2538], ["H", 0.3333, 0.5, 0.2538], ["H", 0.5, 0.8333, 0.2538], ["H", 0.6667, 0.6667, 0.2538], ["H", 0.6667, 0.1667, 0.2538], ["H", 0.8333, 0.5, 0.2538], ["H", 0.0, 0.8333, 0.2538], ["H", 1.0, 0.3333, 0.2538], ["O", 0.8288, 0.6813, 0.9637], ["Nb", 0.1853, 0.4902, 0.9341], ["O", 0.5051, 0.2725, 0.8249], ["N", 0.7222, 0.2739, 0.7822], ["N", 0.8338, 0.0238, 0.6761], ["O", 0.9142, 0.8038, 0.7778], ["O", 0.4512, 0.0344, 0.7669], ["O", 0.5214, 0.9794, 0.9613], ["N", 0.98, 0.6053, 0.7588], ["O", 0.4405, 0.2345, 0.9081], ["O", 0.672, 0.3742, 0.6281], ["N", 0.1262, 0.594, 0.9126], ["Ta", 0.7618, 0.8899, 0.8787], ["Ta", 0.5491, 0.3564, 0.9404], ["O", 0.5048, 0.4683, 0.9619], ["N", 0.0939, 0.617, 0.8212], ["O", 0.6992, 0.7014, 0.8611], ["O", 0.9968, 0.458, 0.9614], ["Nb", 0.6625, 0.0373, 0.6495], ["Nb", 0.0995, 0.025, 0.8466], ["O", 0.2544, 0.7422, 0.8691], ["Ta", 0.7969, 0.4378, 0.756], ["N", 0.249, 0.2503, 0.8574], ["Ta", 0.5992, 0.2677, 0.6948], ["O", 0.3018, 0.617, 0.9612], ["O", 0.4245, 0.1531, 0.683], ["Ta", 0.4353, 0.2379, 0.8628], ["Ta", 0.3487, 0.8362, 0.7618], ["Nb", 0.6556, 0.5095, 0.6468], ["O", 0.1562, 0.5586, 0.6933], ["O", 0.0374, 0.2947, 0.6827], ["O", 0.7926, 0.7541, 0.9065], ["Nb", 0.7339, 0.6889, 0.7699], ["O", 0.7085, 0.7903, 0.7415], ["O", 0.7037, 0.7525, 0.6847], ["O", 0.0954, 0.3629, 0.8087], ["O", 0.5001, 0.4496, 0.8702], ["O", 0.6733, 0.4926, 0.9147], ["O", 0.5477, 0.9203, 0.682], ["Ta", 0.6532, 0.8651, 0.71], ["N", 0.6938, 0.3392, 0.9596], ["N", 0.9659, 0.9952, 0.6294], ["N", 0.9685, 0.9828, 0.9622], ["N", 0.8318, 0.3008, 0.836], ["Nb", 0.7942, 0.8481, 0.6506], ["O", 0.6873, 0.5216, 0.7476], ["O", 0.3546, 0.1617, 0.6287], ["O", 0.0508, 0.8654, 0.8254], ["N", 0.8043, 0.6822, 0.6326], ["N", 0.9027, 0.3862, 0.726], ["Nb", 0.2211, 0.5674, 0.8047], ["Nb", 0.7371, 0.576, 0.8794], ["N", 0.8289, 0.151, 0.9587], ["Ta", 0.1018, 0.5664, 0.7349], ["O", 0.3164, 0.6489, 0.6513], ["N", 0.7969, 0.5395, 0.8004], ["Nb", 0.2801, 0.0371, 0.933], ["Ta", 0.0212, 0.713, 0.7976], ["O", 0.5006, 0.4983, 0.6298], ["O", 0.1036, 0.4193, 0.8647], ["O", 0.4648, 0.7023, 0.7065], ["O", 0.5133, 0.018, 0.6281], ["Ta", 0.9861, 0.2641, 0.839], ["O", 0.848, 0.1393, 0.8719], ["Ta", 0.3239, 0.4402, 0.8667], ["O", 0.1906, 0.9017, 0.9606], ["Ta", 0.6544, 0.999, 0.9345], ["N", 0.1477, 0.312, 0.6336], ["Nb", 0.5849, 0.8508, 0.8108], ["Nb", 0.1414, 0.4714, 0.6541], ["O", 0.4909, 0.9015, 0.8399], ["Ta", 0.033, 0.141, 0.6565], ["Ta", 0.4334, 0.9086, 0.8762], ["O", 0.344, 0.5506, 0.8349], ["O", 0.8239, 0.9866, 0.9183], ["O", 0.3026, 0.4743, 0.9061], ["N", 0.6574, 0.8624, 0.6303], ["O", 0.6637, 0.8268, 0.9612], ["O", 0.8212, 0.1629, 0.6281], ["O", 0.5385, 0.12, 0.8689], ["N", 0.2508, 0.7613, 0.726], ["N", 0.5764, 0.8829, 0.8957], ["Ta", 0.0764, 0.5826, 0.8751], ["O", 0.1537, 0.0886, 0.9197], ["O", 0.3887, 0.1795, 0.9616], ["Ta", 0.8184, 0.8207, 0.9447], ["O", 0.6509, 0.4531, 0.6854], ["O", 0.6866, 0.0099, 0.7891], ["O", 0.2834, 0.0461, 0.8587], ["O", 0.1918, 0.8358, 0.7801], ["N", 0.1572, 0.3003, 0.9613], ["O", 0.8709, 0.3979, 0.8975], ["Ta", 0.8623, 0.2248, 0.7027], ["Ta", 0.3366, 0.7456, 0.6882], ["N", 0.4003, 0.7554, 0.7939], ["N", 0.7171, 0.2095, 0.6773], ["O", 0.9278, 0.6328, 0.8727], ["O", 0.722, 0.9134, 0.8419], ["O", 0.1639, 0.8852, 0.6282], ["N", 0.2004, 0.5439, 0.7643], ["O", 0.6224, 0.2459, 0.7332], ["O", 0.6293, 0.7079, 0.7991], ["O", 0.2961, 0.8833, 0.6738], ["O", 0.9661, 0.961, 0.8744], ["Nb", 0.0347, 0.1573, 0.9385], ["O", 0.5304, 0.8956, 0.7413], ["Ta", 0.6422, 0.0944, 0.7577], ["Ta", 0.7063, 0.3583, 0.8164], ["Ta", 0.7441, 0.2368, 0.8762], ["N", 0.7626, 0.0732, 0.7286], ["O", 0.0065, 0.1068, 0.8275], ["O", 0.6811, 0.3828, 0.8629], ["O", 0.1474, 0.0777, 0.6738], ["Nb", 0.266, 0.0199, 0.6554], ["N", 0.0279, 0.4993, 0.632], ["Nb", 0.8418, 0.3158, 0.9382], ["N", 0.6816, 0.1615, 0.9157], ["O", 0.3454, 0.9504, 0.909], ["O", 0.011, 0.3004, 0.9193]]}, "definitions": "The barrier for holes is the channel's valence edge less the insulator's, and that for electrons is the insulator's conduction edge less the channel's. By our own rule, the glass's valence edge passes over one filled level for every 20 anions, which in oxides usually puts it 0.2 to 0.7 eV under the highest, and with nitrogen can put it further. Its conduction edge passes over up to as many empty levels that are spread over fewer than ten atoms.", "run_times": ["r²SCAN and HSE06 on the channel's crystal (4 atoms): 11 s on 16 vCPUs (Intel Xeon).", "melt, quench and vibrations of the glass with PET-MAD, 6 runs (95 atoms): 1,783 to 2,959 s each on 4 vCPUs (AMD EPYC).", "r²SCAN relaxation of the glass in the DFT code, 6 runs (95 atoms): 259 to 1,347 s each on 16 vCPUs (Intel Xeon).", "levels of the glass in the DFT code, once with HSE06 and twice with dielectric-dependent PBE0, 6 runs (95 atoms): 275 to 413 s each on 16 vCPUs (Intel Xeon).", "melt and quench of the insulator on the channel with PET-MAD, 10 runs (287 atoms): 957 to 2,280 s each on 16 vCPUs (AMD EPYC, Intel Xeon).", "r²SCAN relaxation of the stack in the DFT code, 10 runs (377 atoms): 342 to 1,362 s each on 16 vCPUs (Intel Xeon)."]}